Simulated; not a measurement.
{"formula": "Rb2HoTmSe4", "space_group": "P2/m", "property": "band gap", "method": {"name": "HSE06, without phonons or spin–orbit coupling", "program": "our DFT code", "known_error": "In our tests on six semiconductors with 4f electrons in the core, HSE06's gap was narrower than the measured one, mostly an edge of absorption, by 0.35 eV on average and by up to 0.6."}, "notes": ["Real 4f levels can lie within the gap, and absorb light below it.", "Coordinates of k are in the reciprocal axes of the conventional cell.", "The remaining notes are on the crystal's structure and ground state.", "Ho and Tm are calculated as trivalent, with their 4f electrons held in the core, so those moments and levels are left out. Their PAW files are pslibrary's, regenerated with an added f projector that was set by agreement with VASP.", "Tm's empty 4f level may really lie below the conduction band, and narrow the gap."], "values": {"band_gap_eV": 2.73, "gap_type": "direct", "valence_top_at": "Γ", "conduction_bottom_at": "Γ", "least_direct_gap_eV": 2.73}, "structure": {"cell": {"a": 7.19, "b": 4.152, "c": 8.244, "beta": 106.91}, "sites": [["Rb", "1a", 0, 0, 0], ["Rb", "1e", 0.5, 0.5, 0], ["Ho", "1f", 0, 0.5, 0.5], ["Tm", "1g", 0.5, 0, 0.5], ["Se", "2m", 0.2339, 0, 0.696], ["Se", "2n", 0.2701, 0.5, 0.3048]], "relaxed_in": "r²SCAN+rVV10", "starting_structure": "a calculated one from the Alexandria database"}, "ground_state": {"method": "r²SCAN+rVV10", "program": "our DFT code", "energy_above_hull_meV_per_atom": 0, "band_gap_eV": 2.26, "magnetic_order_without_4f_moments": "none"}, "notes_on_the_results": {"notes": ["The conduction bands are as low at the zone-boundary point k = (0.5, 0.5, −0.5), to within 0.01 eV."]}, "run_times": {"this_property": ["Our DFT code, HSE06 single point with band energies (8 atoms, 50 k-points, bands at 6 k-points): 2.5 min on 16 vCPUs (Intel Xeon)."]}}